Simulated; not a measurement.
{"formula": "ZrCu8In3", "space_group": "P3m1", "property": "electric field gradients and quadrupole couplings", "method": {"name": "r²SCAN", "program": "dft", "known_error": "In our tests on 74 crystals, 83 quadrupole couplings of various elements lay typically 10% from the measured ones, and within 25% four times in five, though small ones can be far off."}, "notes": ["The gradients are for atoms at rest. Vzz is the tensor's principal value of largest size. A coupling is the size of eQVzz/h, for the isotope's tabulated quadrupole moment Q (Stone, IAEA, INDC(NDS)-0833, 2021). A site's number counts its element's sites in the structure's order.", "Spin–orbit coupling is left out, which can move the gradients at and beside In. In our tests it moved some heavy elements' by next to nothing, and Bi's in Bi₂Se₃ by over half.", "At Zr, In1 and In2, a coarser mesh of k-points may change the gradient by up to a quarter, or by 0.04 × 10²¹ V/m² where it is small."], "caution": "Some of these results are doubtful; see the notes after them.", "structure": {"cell": {"a": 4.975, "c": 8.198}, "sites": [["Zr", "1a", 0, 0, 0], ["Cu", "1b", "1/3", "2/3", 0.0712], ["Cu", "1b", "1/3", "2/3", 0.5656], ["Cu", "3d", 0.1642, 0.8358, 0.3184], ["Cu", "3d", 0.5007, 0.4993, 0.8185], ["In", "1a", 0, 0, 0.6324], ["In", "1c", "2/3", "1/3", 0.13], ["In", "1c", "2/3", "1/3", 0.5061]], "relaxed_in": "r²SCAN", "starting_structure": "a calculated one from the Alexandria database"}, "values": {"sites": {"Zr": {"Vzz_1e21_V_per_m2": -4.43, "asymmetry": 0.0, "isotope": "91Zr", "quadrupole_coupling_size_MHz": 18.9, "highest_NQR_line_MHz": 5.66}, "Cu1": {"Vzz_1e21_V_per_m2": -5.45, "asymmetry": 0.0, "Vzz_axis": "along c", "isotope": "63Cu", "quadrupole_coupling_size_MHz": 29.0, "highest_NQR_line_MHz": 14.5}, "Cu2": {"Vzz_1e21_V_per_m2": -5.64, "asymmetry": 0.0, "Vzz_axis": "along c", "isotope": "63Cu", "quadrupole_coupling_size_MHz": 30.0, "highest_NQR_line_MHz": 15.0}, "Cu3": {"Vzz_1e21_V_per_m2": -5.87, "asymmetry": 0.2, "Vzz_axis": "at 31° to its shortest bond (to Cu)", "isotope": "63Cu", "quadrupole_coupling_size_MHz": 31.2, "highest_NQR_line_MHz": 15.7}, "Cu4": {"Vzz_1e21_V_per_m2": -4.1, "asymmetry": 0.12, "Vzz_axis": "at 31° to its shortest bond (to Cu)", "isotope": "63Cu", "quadrupole_coupling_size_MHz": 21.8, "highest_NQR_line_MHz": 10.9}, "In1": {"Vzz_1e21_V_per_m2": -6.6, "asymmetry": 0.0, "isotope": "115In", "quadrupole_coupling_size_MHz": 123, "highest_NQR_line_MHz": 20.5}, "In2": {"Vzz_1e21_V_per_m2": 7.8, "asymmetry": 0.0, "isotope": "115In", "quadrupole_coupling_size_MHz": 146, "highest_NQR_line_MHz": 24.3}, "In3": {"Vzz_1e21_V_per_m2": null}}}, "ground_state": {"method": "r²SCAN", "program": "dft", "energy_above_hull_meV_per_atom": 21, "magnetic_order": "none"}, "notes_on_the_results": {"notes": ["In 10²¹ V/m², Vzz comes out as +0.27 (asymmetry 0.00) at In3. That isn't given as a value, since it changes much with the k-points.", "By Löwdin's projections, Cu1's d orbitals hold 9.72 electrons, and dxy + dx²−y² − (dxz + dyz)/2 − dz² is −0.04, with z along the axis of Vzz; Cu2's d orbitals hold 9.79 electrons, and dxy + dx²−y² − (dxz + dyz)/2 − dz² is −0.02, with z along the axis of Vzz; Cu3's d orbitals hold 9.76 electrons, and dxy + dx²−y² − (dxz + dyz)/2 − dz² is 0.00, with z along the axis of Vzz. These counts move charge from anions to cations, so they compare only between sites with like neighbours, and to about 0.03 electron. A positive imbalance makes Vzz more positive, but uneven p orbitals, which aren't counted, often outweigh it.", "The remaining notes are on the crystal's structure and ground state.", "The crystal lies 21 meV per atom above another structure of this formula, one from Alexandria in space group R3m."]}, "run_times": {"this_property": ["r²SCAN single point with electric field gradients (12 atoms, 1,352 k-points): 18 s on 16 vCPUs (AMD EPYC).", "r²SCAN single point with electric field gradients (12 atoms, 600 k-points): 69 s on 4 vCPUs (Intel Xeon).", "r²SCAN single point (12 atoms, 600 k-points): 1.8 min on 4 vCPUs (Intel Xeon).", "Together these used 17 vCPU-minutes."]}}